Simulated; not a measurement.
{"formula": "Cu2O(SeO4)", "space_group": "C2/c", "property": "band gap", "method": {"name": "HSE06, without phonons or spin–orbit coupling", "program": "dft", "known_error": "In our tests on nine magnetic oxides of copper, HSE06's gap was always wider than the measured one, by 1.4 eV on average."}, "notes": ["Excitations within a partly filled d shell can absorb light far below this gap.", "Coordinates of k are in the reciprocal axes of the conventional cell.", "The remaining notes are on the crystal's structure and ground state.", "r²SCAN can choose the wrong magnetic order, or give one to a crystal that really has none."], "caution": "The crystal's structure or ground state is in some doubt; see the notes after the results.", "values": {"band_gap_eV": 3.21, "gap_type": "indirect", "valence_top_at": "zone-boundary point k = (0.5, 0.5, −0.5)", "conduction_bottom_at": "zone-boundary point k = (0, 0, 0.5)", "least_direct_gap_eV": 3.24, "least_direct_gap_at": "zone-boundary point k = (0, 0, 0.5)", "sizes_of_the_largest_moments_within_atomic_spheres_μB": {"Cu": 0.74}}, "structure": {"cell": {"a": 8.9, "b": 7.398, "c": 7.269, "beta": 127.71}, "sites": [["Cu", "4a", 0, 0, 0], ["Cu", "4c", 0.25, 0.25, 0], ["Se", "4e", 0, 0.3659, 0.25], ["O", "4e", 0, 0.8682, 0.25], ["O", "8f", 0.0737, 0.2372, 0.1338], ["O", "8f", 0.1853, 0.489, 0.4434]], "relaxed_in": "r²SCAN", "starting_structure": "a calculated one from the Alexandria database"}, "ground_state": {"method": "r²SCAN", "program": "dft", "energy_above_hull_meV_per_atom": 72, "band_gap_eV": 0.92, "magnetic_order": "antiferromagnetic"}, "notes_on_the_results": {"notes": ["The remaining notes are on the crystal's structure and ground state.", "Another structure of this formula, one built by analogy with a form of Cu₂SO₅, in space group C2/m, lies 55 meV per atom below the crystal."]}, "run_times": {"this_property": ["HSE06 single point with band energies (16 atoms, 36 k-points, bands at 6 k-points, spin-polarised): 41 s on 16 vCPUs (AMD EPYC)."]}}